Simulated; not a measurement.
{"formula": "GdZnAsO", "space_group": "P4/nmm", "property": "dielectric response", "method": {"name": "r²SCAN finite displacements for the vibrations and the Born charges, by forces and Berry phases, and HSE06 perturbation theory for the electronic permittivity, at 0 K, in its magnetic order", "program": "dft", "known_error": "In our tests of this method on magnetic insulators in which HSE06 gave a value, most of them with a U, the electronic permittivity was typically 5% from the measured one (12 crystals, whose mean errors reached 10%), and the static one typically 7% (15, many measured at room temperature, whose mean errors reached 21%)."}, "notes": ["Perturbation theory here doesn't take r²SCAN with spin, so the electronic permittivity is HSE06's, on the same structure.", "The indices and the reflectance, at normal incidence, hold well below the gap and above the vibrations, and the polarisability is by Clausius and Mossotti's relation. A single permittivity is a mean over directions, and the single index and the reflectance follow from the mean electronic permittivity. The principal indices are listed lowest first, and the birefringence is their spread.", "Tensors have x along a and y in the plane of a and b, and a Born tensor is that of the atom at its site's listed position, with a row for each direction of the field.", "The listed frequencies are harmonic, at Γ and transverse, with each degenerate set given once. Stability away from Γ wasn't calculated.", "The remaining notes are on the crystal's structure and ground state.", "The gap in r²SCAN is typically 20 to 30% too narrow, by our tests.", "r²SCAN can choose the wrong magnetic order, or give one to a crystal that really has none."], "caution": "Some of these results are doubtful; see the notes after them.", "values": {"static_permittivity": 24.6, "electronic_permittivity": 8.59, "ionic_permittivity": 16.0, "refractive_index": 2.93, "principal_refractive_indices": [2.65, 3.062, 3.062], "birefringence": 0.412, "reflectance_below_the_gap": 0.241, "electronic_polarisability_Å3_per_formula_unit": 12.0, "static_permittivity_tensor": [[27.6, 0, 0], [0, 27.6, 0], [0, 0, 18.4]], "electronic_permittivity_tensor": [[9.37, 0, 0], [0, 9.37, 0], [0, 0, 7.02]], "born_charges_e": [{"site": "Gd", "mean": 4.8, "tensor": [[4.7, 0, 0], [0, 4.7, 0], [0, 0, 5.0]]}, {"site": "Zn", "mean": 1.59, "tensor": [[1.94, 0, 0], [0, 1.94, 0], [0, 0, 0.88]]}, {"site": "As", "mean": -2.96, "tensor": [[-3.42, 0, 0], [0, -3.42, 0], [0, 0, -2.03]]}, {"site": "O", "mean": -3.43, "tensor": [[-3.22, 0, 0], [0, -3.22, 0], [0, 0, -3.85]]}], "infrared_active_frequencies_cm-1": [50, 88, 151, 225, 335, 445], "permittivity_that_each_adds": [3.95, 1.94, 5.22, 0.76, 3.02, 1.09], "other_optical_frequencies_cm-1": [97, 118, 124, 174, 188, 198, 344, 485], "highest_polar_longitudinal_frequency_cm-1": 547}, "structure": {"origin_choice": 2, "cell": {"a": 3.967, "c": 8.923}, "sites": [["Gd", "2c", 0.25, 0.25, 0.3738], ["Zn", "2a", 0.75, 0.25, 0], ["As", "2c", 0.25, 0.25, 0.822], ["O", "2b", 0.75, 0.25, 0.5]], "relaxed_in": "r²SCAN", "starting_structure": "a calculated one from the Materials Project"}, "ground_state": {"method": "r²SCAN", "program": "dft", "energy_above_hull_meV_per_atom": 0, "magnetic_order": "antiferromagnetic"}, "notes_on_the_results": {"notes": ["Of the 16.0 that the ions add to the mean permittivity, 5.22 comes from the vibration at 151 cm⁻¹ (kinetic energy 55% As and 44% Zn), 3.95 from that at 50 cm⁻¹ (41% Gd, 35% Zn and 21% As) and 3.02 from that at 335 cm⁻¹ (92% O). The polar vibrations' mean frequency, weighted by what each adds and taken over inverse squares, is 88 cm⁻¹.", "The lowest optical vibration's kinetic energy is 41% Gd, 35% Zn and 21% As, and the highest one's 100% O.", "Where the gap without exact exchange is narrow or closed, as it is here, HSE06's electronic permittivity can be far off.", "The structure's symmetry forbids piezoelectricity.", "For comparison, the crystal was relaxed again and calculated wholly in PBEsol. Its volume there is 3.2% smaller. Its gap on the k-mesh is then 0.74 eV. That gives a mean electronic permittivity of 11.47 and a static one of 27.0, with the lowest vibration at 55 cm⁻¹. That relaxation, and any run in PBEsol with phonons or Berry phases, count in this record's times, but not in its values."]}, "run_times": {"this_property": ["r²SCAN finite-difference Γ-point phonons with their ground state (8 atoms, 192 k-points, spin-polarised): 2.3 min on 16 vCPUs (AMD EPYC).", "r²SCAN single point with Berry-phase polarisation, 5 runs (8 atoms, 500 k-points, spin-polarised): 33 to 42 s each on 4 vCPUs (AMD EPYC), summing to 3.3 min.", "r²SCAN single point with Berry-phase polarisation, 6 runs (8 atoms, 500 k-points, spin-polarised): 21 to 43 s each on 16 vCPUs (AMD EPYC), summing to 3.0 min.", "HSE06 single point (8 atoms, 64 k-points, spin-polarised): 40 s on 16 vCPUs (AMD EPYC).", "HSE06 DFPT permittivity and Born charges with their ground state (8 atoms, 64 k-points, 1,296-point k-mesh for the field's response in a reduced basis, 3×3×3 k-mesh for the exact exchange in that response, spin-polarised): 63 min on 32 vCPUs (Intel Xeon).", "PBEsol single point, 3 runs (8 atoms, spin-polarised): from 8 s (64 k-points) to 25 s (512 k-points) on 4 vCPUs (AMD EPYC), summing to 50 s.", "PBEsol relaxation (8 atoms, 128 k-points, spin-polarised, 5 steps): 20 s on 4 vCPUs (AMD EPYC).", "PBEsol single point with band energies, 4 runs (8 atoms, 294 k-points, spin-polarised): from 22 s (bands at 6 k-points) to 38 s (bands at 101 k-points) on 4 vCPUs (AMD EPYC), summing to 1.8 min.", "PBEsol DFPT Γ-point phonons, permittivity and Born charges with their ground state (8 atoms, 294 k-points, 2,048-point k-mesh for the field's response in a reduced basis, 4,000-point k-mesh for the sum of the electric susceptibility, spin-polarised): 5.2 min on 16 vCPUs (AMD EPYC).", "Together these used 37 vCPU-hours."]}}